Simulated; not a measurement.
{"formula": "CdSiP2", "space_group": "I-42d", "property": "an insulator's gap by self-consistent GW, with excitons in the screening", "method": {"name": "QSGW with the vertex, starting from the crystal as relaxed in r²SCAN", "program": "VASP 6.6.1; our DFT code", "as_run": ["QSGW with the vertex, by VASP on top of our DFT code's G₀W₀, on the structure that r²SCAN relaxed in our DFT code, without spin–orbit coupling or phonons. Starting from HSE06, the levels and orbitals are iterated in both G and the screening, first plainly and then with the attraction between electrons and holes in the screening."], "by_quantity": ["band gap, least direct gap: QSGW with the vertex"], "in_general": "Quasiparticle self-consistent GW, with a vertex that adds the attraction between electrons and holes to its screening, and so removes most of plain QSGW's excess. A like method missed measured gaps by 0.3 eV on average over 101 crystals (Großmann and colleagues, 2025). Spin–orbit coupling and phonons, which both narrow gaps, are left out. Our DFT code calculates the first step and VASP the further cycles. Our own scripts extrapolate the first step in plane waves and k-points, add the cycles' change, corrected for their coarse mesh, and interpolate onto denser bands.", "caveats": ["The vertex's step is from 8 k-points, with 26 filled bands and 48 empty ones. The numerical error is about ±0.13 eV, its largest part from the vertex's bands and cycles."]}, "notes": ["QSGW with the vertex, by VASP on top of our DFT code's G₀W₀, on the structure that r²SCAN relaxed in our DFT code, without spin–orbit coupling or phonons. Starting from HSE06, the levels and orbitals are iterated in both G and the screening, first plainly and then with the attraction between electrons and holes in the screening.", "The attraction between electrons and holes makes the electrons screen more strongly, and that is what narrows the gap."], "structure": {"cell": {"a": 5.696, "c": 10.476}, "sites": [["Cd", "4a", 0, 0, 0], ["Si", "4b", 0, 0, 0.5], ["P", "8d", 0.2963, 0.25, 0.125]], "relaxed_in": "r²SCAN", "starting_structure": "a calculated one from the Open Quantum Materials Database"}, "values": {"band_gap_by_QSGW_with_the_vertex_in_eV": 2.24, "least_direct_gap_by_QSGW_with_the_vertex_in_eV": 2.24}, "notes_on_the_results": {"notes": ["Band gap by QSGW with the vertex: 2.24 eV, direct, at Γ.", "Between the two edge states HSE06 gives a gap of 2.01 eV, one step of GW from it gives 2.33, QSGW gives 2.43 and QSGW with the vertex gives 2.24."], "on_the_method": {"uncertainty_of_the_calculation": {"band gap": "0.13 eV"}}}, "run_times": {"this_calculation": ["Our DFT code, G₀W₀@HSE06 quasiparticle energies with their ground state, 2 runs (8 atoms, 420 bands, 100 eV screening cutoff): 4.0 min (16 k-points) and 7.7 min (32 k-points) on 4 vCPUs (Intel Xeon).", "Our DFT code, G₀W₀@r²SCAN quasiparticle energies with their ground state, 4 runs (8 atoms, 4 k-points): from 26 s (420 bands, 100 eV screening cutoff) to 8.5 min (1,652 bands, 260 eV screening cutoff) on 4 vCPUs (Intel Xeon), summing to 12 min.", "Our DFT code, r²SCAN single point with band energies (8 atoms, 75 k-points, bands at 5 k-points): 7 s on 4 vCPUs (Intel Xeon)."]}}